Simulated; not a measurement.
{"formula": "MnCu5", "space_group": "Cmmm", "property": "magnetocrystalline anisotropy and orbital moments", "method": {"name": "r²SCAN with spin–orbit coupling, in the projected form, by second variation, summed by tetrahedra", "program": "dft", "known_error": "On 20 ferromagnetic metals in our tests, given their measured structures and orders, it had the measured easy direction for 16 and the anisotropy constant within a factor of two for 10, but another order can reverse its sign. r²SCAN has no unique form for spins that can tilt. On 60 random magnets with small cells, in the DFT code but with smearing, older PAW data and coarser k-meshes, the spin–orbit part in its multicollinear form, which we trust less, differed from the projected form's by a median of 21%, and had the other sign for 6. In the projected form, second variation came within 10% of self-consistent runs for 56 of the 58 of those that had both."}, "notes": ["The anisotropy field is 2K/M, the magnetic hardness is √(K/μ₀M²), and the bound on the energy product is for a coercivity as large as that field.", "The anisotropy is for 0 K, and includes the dipolar energy. We haven't tested the orbital moments against measurements.", "An element's sites are numbered as they come in the structure.", "The remaining notes are on the crystal's structure and ground state.", "A non-collinear magnetic order, of which none was calculated, may be lower.", "r²SCAN can give a metal moments that are too large, or that the real one lacks, and can choose the wrong order."], "values": {"anisotropy_constant_MJ_per_m3": 0.042, "anisotropy_energy_meV_per_magnetic_atom": 0.019, "easy_axis": "a", "hard_axis": "b", "direction_is_clear_of_the_k_point_error": true, "anisotropy_field_T": 0.16, "magnetic_hardness_parameter": 0.34, "bound_on_the_energy_product_kJ_per_m3": 65, "spin_magnetisation_T": 0.68, "orbital_moments_μB": {"spins along a": {"Mn": 0.011, "Cu1": 0.007, "Cu2": 0.003, "Cu3": 0.005}, "spins along c": {"Mn": 0.01, "Cu1": 0.008, "Cu2": 0.003, "Cu3": 0.005}}}, "structure": {"cell": {"a": 3.653, "b": 10.893, "c": 3.624}, "sites": [["Mn", "2a", 0, 0, 0], ["Cu", "2c", 0.5, 0, 0.5], ["Cu", "4i", 0, 0.3315, 0], ["Cu", "4j", 0, 0.1695, 0.5]], "relaxed_in": "r²SCAN", "starting_structure": "a calculated one from the Alexandria database"}, "ground_state": {"method": "r²SCAN", "program": "dft", "energy_above_hull_meV_per_atom": 25, "magnetic_order": "ferromagnetic"}, "notes_on_the_results": {"notes": ["Spin–orbit coupling is added to the collinear state by second variation. In r²SCAN the spin moments within atomic spheres are Mn 3.90, Cu1 0.09, Cu3 0.05 μB.", "The easiest direction is a. Spins along c cost 0.0191 meV per magnetic atom more, and along b, the hardest, 0.1328. The barrier between the first two is K = 0.042 MJ/m³, to within about 0.005 from the k-points and how they are summed.", "In meV per magnetic atom, the energy along c less that along a is made of +0.0201 from spin–orbit coupling in second variation with smearing, +0.0013 from removing the smearing and −0.0023 from the dipolar fields between the atoms (without a sample's shape). Half the change in each element's spin–orbit energy is Mn +0.0106, Cu +0.0093. That splits what two elements cause together equally between them, and would add up to the first part if second order were exact.", "Orbital moments are means over a site's atoms, projected on orthogonalised (Löwdin) atomic orbitals, in second variation, and positive where parallel to the atom's spin.", "The dipolar part is summed over the spin density of the run without spin–orbit coupling. It leaves out each atom's field on itself, taking an atom to be all the points that lie nearest to it. With touching spheres as the atoms, it would be −0.0028 meV per magnetic atom, in place of −0.0023.", "In its projected form, r²SCAN sees the spin density only along the direction that is being tested, so a tilt of the spins away from that direction has no exchange field.", "The finest k-mesh has 4,800 points. The directions' energies are summed on it by tetrahedra, which have no smearing but converge more slowly with the k-mesh. The density, the spin and orbital moments and the elements' shares have a Gaussian smearing of 0.1 eV. The PAW data and the cutoff, of 528 eV, are the defaults of the DFT code."]}, "run_times": {"this_property": ["r²SCAN single point (6 atoms, 600 k-points, spin-polarised): 33 s on 4 vCPUs (Intel Xeon).", "NumPy and SciPy, dipolar sum over the spin density: 4 s on 4 vCPUs (Intel Xeon).", "r²SCAN single point with force-theorem magnetic anisotropy, continued from the converged state (6 atoms, 600 k-points, 4,800-point k-mesh for the non-self-consistent bands, spin-polarised): 4.1 min on 4 vCPUs (Intel Xeon).", "Together these used 19 vCPU-minutes."]}}